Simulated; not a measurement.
{"formula": "Cd2PdBr8", "space_group": "C2/m", "property": "effective masses", "method": {"name": "r²SCAN+rVV10 without spin–orbit coupling or phonons, as the bare bands' conductivity masses, averaged over each edge's carriers at 300 K", "program": "The DFT code and BoltzTraP2 26.3.1"}, "notes": ["A carrier's mass is the harmonic mean over directions.", "The distance to the next band is the least at one k-point, among the states within 0.1 eV of the edge.", "Coordinates of k are in the reciprocal axes of the conventional cell."], "caution": "Some of these results are doubtful; see the notes after them.", "values": {"electron_mass_mₑ": 6.9, "electron_masses_by_direction_mₑ": {"at 23° from [101]": 5.5, "along b": 7.3, "at 15° from [10−1]": 8.9}, "electron_density_of_states_mass_mₑ": 8.3, "effective_density_of_conduction_states_at_300_K_per_cm3": 6e+20, "conduction_bottom_at": "near k = (0.27, 0, 0.46)", "distance_to_the_next_conduction_band_eV": 0.13, "hole_mass_mₑ": 2.0, "hole_masses_by_direction_mₑ": {"at 25° from [101]": 1.3, "along b": 1.6, "at 13° from [10−1]": 6.4}, "hole_density_of_states_mass_mₑ": 3.3, "effective_density_of_valence_states_at_300_K_per_cm3": 1.5e+20, "valence_top_at": "Γ", "distance_to_the_next_valence_band_eV": 0.0}, "structure": {"cell": {"a": 13.833, "b": 7.104, "c": 6.739, "beta": 93.78}, "sites": [["Cd", "4i", 0.1542, 0, 0.4877], ["Pd", "2a", 0, 0, 0], ["Br", "4i", 0.1662, 0, 0.8767], ["Br", "4i", 0.3297, 0, 0.3909], ["Br", "8j", 0.0558, 0.2461, 0.2458]], "relaxed_in": "r²SCAN+rVV10", "starting_structure": "a calculated one from the Alexandria database"}, "ground_state": {"method": "r²SCAN+rVV10", "program": "dft", "energy_above_hull_meV_per_atom": 74, "magnetic_order": "none"}, "notes_on_the_results": {"notes": ["HSE06 puts the conduction bottom at zone-boundary point k = (1, 0, 0), so the electrons' masses may differ from these.", "The remaining notes are on the crystal's structure and ground state.", "In our tests on compounds of Rh, Ir, Pd, Pt or Au with oxygen or a halogen, so narrow a gap in r²SCAN+rVV10 was typically 45 to 65% narrower than HSE06's, which may itself be too wide."], "on_the_method": {"known_error": "We have no test on bands as narrow as its electrons', whose masses depend strongly on the functional, and whose real carriers often hop as small polarons, while in our tests the holes' masses of nine semiconductors were 13% off HSE06's."}}, "run_times": {"this_property": ["r²SCAN+rVV10 single point with band energies, 6 runs (11 atoms, 36 k-points): from 5 s (bands at 76 k-points) to 16 s (bands at 258 k-points) on 16 vCPUs, summing to 62 s.", "r²SCAN+rVV10 single point with band energies (11 atoms, 36 k-points, bands at 1 k-point): 13 s on 4 vCPUs (Intel Xeon).", "BoltzTraP2, band interpolation and Boltzmann transport (11 atoms, 8 bands, 632 irreducible k-points): 18 s on 4 vCPUs (AMD EPYC).", "Together these used 19 vCPU-minutes."]}}